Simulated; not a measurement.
{"material": "amorphous SiO₂/largely crystalline HfO₂ with an oxide layer of 75% Ti and 25% Mo", "family": "dipole layers between amorphous silica and largely crystalline hafnia", "design": {"dopant": "Ti", "codopant": "Mo", "share": 25}, "added_cations_1e14_per_cm2": {"Mo": 1.81, "Ti": 5.44}, "method": "Learned potentials made this structure. NEP89 quenched the two films, and PET-MAD relaxed them, and then, with every mass set to 25 u, melted the middle of the stack at 5000 K, held it at 3200 K for 4.5 ps, cooled it to 1400 K in 9 ps and then to 100 K, and relaxed it. r²SCAN at 500 eV (PAW, Γ point, dipole correction) then relaxed it for up to 12 steps, towards 0.12 eV/Å. Atoms tagged 0 stayed where the potentials put them, and those tagged 2 moved as one body. The undoped stacks' and crystalline oxides' values were calculated beforehand in the DFT code, with the same PAW files. A threshold shift is the vacuum step of a blank, which is the same stack with a layer of HfO₂, less this stack's.", "check_against_measurements": "This method missed its check: for six elements, differences between mean shifts were 0.32 V off, where 0.25 was allowed and predicting no change gives 0.44. That supports a large change's direction, and not its size. The other quantities are unchecked. No measured shift was compared for Mo. Measured with Ti alone, in other stacks: about +0.25 V for 1 nm of its oxide (Maeng et al., Applied Physics Letters 96, 082905, 2010).", "limits": "There is no silicon channel, gate metal or fixed charge, and the layer was put at the interface by hand. The potentials have no explicit long-range electrostatics. PET-MAD's energies favour large dipoles more than r²SCAN's do, so it probably exaggerates differences between layers. The slab's free faces can set its gap. The melt's height is fixed by an assumed volume for each oxide, which the added thickness mostly repeats.", "note": "This is one small glass. Its step scatters from glass to glass by 0.6 to 1.2 V, depending on the layer, so only the mean of many is a prediction. A state's shares are as the DFT code divides it among the atoms, and another division would give other shares.", "zero_of_the_shifts": "The blank only adds HfO₂ to HfO₂, which should shift nothing, yet its vacuum step lies 0.26 ± 0.05 V from that of the stack with no layer, for an unknown cause. So the zero of these shifts is unsure by about that much, and those from the blank were mostly more negative than the measured ones. This layer's mean shift is negative from the blank and positive from the stack with no layer, so the calculation doesn't show which way it moves a threshold.", "threshold_shift_of_all_cells_V": {"mean": -0.128, "standard_error": 0.061, "cells": 125, "mean_from_the_stack_with_no_layer": 0.131}, "r2SCAN": {"vacuum_step_hafnia_less_silica_eV": -0.821, "slab_gap_eV": 1.959, "highest_filled_state_shares": {"O": 0.95, "Si": 0.0, "Hf": 0.05, "Ti": 0.0, "Mo": 0.0}, "lowest_empty_state_shares": {"O": 0.35, "Si": 0.01, "Hf": 0.01, "Ti": 0.09, "Mo": 0.54}, "threshold_shift_V": -0.518, "largest_force_left_eV_per_angstrom": 0.086, "dopants": {"Mo": {"effective_coordination_number": 4.15, "oxygen_bond_angstrom": 1.808, "share_of_its_oxygens_on_Si": 0.22, "share_of_its_oxygens_on_Hf": 0.33}, "Ti": {"effective_coordination_number": 4.28, "oxygen_bond_angstrom": 1.866, "share_of_its_oxygens_on_Si": 0.23, "share_of_its_oxygens_on_Hf": 0.62}}, "Si_O_Si_bridges": 43, "oxygens_on_one_Si": 10, "O_O_bonds": 0}, "structure_from_the_learned_potentials": {"cell_angstrom": [10.5, 10.5, 30.0], "elements": "O Si O O O O Si O O O Si O O O Si O O Si O Si O Si O O O Si O Si Si O Si Si O O O O Si O O O O O Si O O O O O Si Si Si Si O O O O O O O O Si O O Si Si Si O O Si O Si O Hf O O O Hf Hf Hf O O O Hf Hf O O O Hf Hf O O Hf O O O O Hf O O Hf Hf Hf O O O O O O Hf O Hf O O O O O Hf O Hf Hf O Hf O Hf O O O O O O Hf O Hf O O O O O Hf Hf O O O O O Ti Ti O O O Mo O O O O Ti O O Mo Ti O Ti O O O O O Ti O O", "tags": "10101111011001011011101010001011110111000010000100101010010000010110110022222221112212211212111112211222112221112121212121212121221122121211121111111111111111111111111111", "positions_angstrom": [[6.199, 4.496, 12.496], [9.276, 6.598, 9.028], [1.116, 10.495, 10.585], [2.996, 5.014, 5.31], [7.262, 2.57, 10.971], [6.176, 7.152, 11.688], [8.836, 7.945, 13.945], [10.272, 0.544, 13.002], [1.563, 6.036, 7.041], [8.663, 6.422, 10.512], [0.006, 0.884, 11.421], [9.256, 2.443, 7.595], [2.486, 1.594, 9.035], [6.64, 10.315, 10.942], [8.118, 1.306, 7.484], [9.094, 0.616, 10.704], [9.909, 8.974, 14.559], [5.619, 5.34, 8.582], [3.398, 0.511, 11.436], [2.643, 0.307, 10.036], [7.783, 2.418, 13.459], [3.418, 9.474, 7.564], [3.494, 3.465, 13.226], [8.483, 7.932, 8.509], [5.388, 2.86, 15.132], [4.455, 5.193, 6.013], [5.246, 6.572, 5.651], [1.819, 4.564, 6.378], [4.227, 0.372, 12.792], [4.248, 5.209, 7.671], [4.418, 2.392, 13.962], [0.915, 3.766, 10.477], [2.314, 5.969, 17.257], [0.245, 5.141, 11.038], [0.328, 7.123, 8.974], [1.731, 5.405, 13.235], [10.047, 0.108, 14.559], [2.456, 4.054, 10.919], [0.644, 3.569, 8.882], [4.739, 2.2, 7.728], [10.146, 8.079, 6.6], [4.772, 8.794, 6.989], [9.432, 5.735, 11.765], [6.522, 4.073, 8.062], [7.016, 1.912, 6.45], [3.622, 9.763, 9.167], [6.17, 6.789, 8.109], [4.871, 9.408, 12.96], [5.922, 2.996, 6.971], [5.887, 7.631, 6.736], [7.563, 1.068, 10.452], [8.675, 8.676, 7.084], [0.872, 0.544, 15.339], [8.685, 10.321, 7.132], [0.405, 2.455, 11.28], [0.257, 4.085, 6.275], [2.465, 3.141, 6.899], [9.519, 6.824, 12.983], [2.119, 8.528, 7.418], [7.323, 1.287, 8.899], [10.026, 3.853, 7.728], [3.101, 0.407, 6.832], [5.366, 3.873, 5.711], [5.5, 5.695, 11.653], [0.922, 7.451, 7.48], [7.442, 3.446, 12.3], [3.992, 5.844, 12.194], [9.201, 5.213, 8.129], [2.91, 4.664, 12.349], [5.402, 5.204, 10.131], [3.167, 1.871, 7.579], [7.318, 8.254, 6.246], [9.734, 2.377, 23.16], [8.379, 9.38, 24.62], [3.128, 5.876, 24.63], [8.379, 5.876, 24.622], [9.747, 5.875, 23.153], [7.077, 4.124, 24.259], [9.747, 9.378, 23.152], [9.333, 5.734, 21.071], [1.811, 2.415, 20.294], [2.82, 4.431, 15.455], [1.832, 7.626, 24.26], [7.084, 7.627, 24.252], [1.401, 8.104, 18.092], [8.32, 0.64, 22.67], [5.929, 2.379, 24.688], [0.152, 2.368, 19.184], [8.287, 7.516, 20.569], [3.071, 4.119, 22.679], [9.124, 3.735, 18.873], [1.824, 0.628, 24.267], [4.36, 0.612, 18.978], [4.309, 9.547, 21.022], [6.935, 5.969, 20.557], [2.504, 7.513, 15.252], [5.777, 2.156, 18.997], [0.676, 2.377, 24.69], [5.6, 4.124, 22.875], [7.335, 2.422, 15.35], [2.968, 4.17, 20.591], [4.494, 5.877, 23.158], [0.351, 4.124, 22.877], [5.939, 5.882, 24.68], [9.338, 9.363, 17.421], [9.537, 2.409, 21.012], [3.083, 7.629, 22.676], [5.598, 0.631, 22.876], [4.482, 2.378, 23.167], [0.21, 5.871, 15.573], [3.067, 0.698, 20.592], [4.34, 5.656, 20.871], [5.94, 9.375, 24.682], [5.308, 1.605, 12.803], [5.609, 7.628, 22.864], [4.271, 7.644, 18.558], [7.077, 0.63, 24.259], [1.103, 0.778, 18.056], [4.494, 9.378, 23.16], [0.15, 9.484, 19.124], [3.12, 2.38, 24.648], [5.424, 9.292, 19.427], [8.321, 4.118, 22.671], [8.099, 4.111, 20.612], [0.687, 5.88, 24.684], [9.473, 9.47, 20.952], [3.128, 9.38, 24.632], [4.304, 2.466, 20.936], [0.35, 0.631, 22.876], [3.069, 0.64, 22.681], [5.46, 5.888, 19.201], [6.951, 9.173, 20.806], [1.826, 4.124, 24.266], [8.371, 2.379, 24.639], [4.007, 4.15, 18.68], [0.361, 7.627, 22.867], [6.968, 2.238, 20.596], [8.334, 7.629, 22.666], [8.06, 0.478, 20.642], [0.553, 6.142, 18.451], [6.824, 0.25, 18.94], [0.686, 9.374, 24.683], [6.61, 4.126, 18.968], [1.466, 5.297, 19.965], [8.736, 0.745, 15.466], [8.163, 0.105, 17.344], [2.734, 3.917, 17.263], [6.803, 9.428, 16.698], [9.287, 0.77, 18.991], [3.491, 0.987, 14.166], [1.814, 5.894, 15.038], [5.151, 7.613, 15.835], [6.451, 5.805, 17.173], [1.041, 3.726, 17.844], [9.954, 7.585, 19.44], [8.041, 4.636, 17.515], [7.028, 2.003, 17.325], [3.181, 9.647, 16.792], [6.683, 7.592, 16.539], [6.37, 8.913, 12.055], [8.285, 4.021, 15.855], [2.978, 7.902, 17.204], [1.565, 10.013, 20.335], [7.801, 8.876, 13.122], [8.703, 4.438, 12.297], [9.146, 5.97, 17.66], [3.14, 2.199, 16.807], [2.188, 0.668, 16.581], [7.923, 7.305, 15.191], [6.764, 7.734, 18.648]]}, "structure_after_r2SCAN": {"cell_angstrom": [10.5, 10.5, 30.0], "elements": "O Si O O O O Si O O O Si O O O Si O O Si O Si O Si O O O Si O Si Si O Si Si O O O O Si O O O O O Si O O O O O Si Si Si Si O O O O O O O O Si O O Si Si Si O O Si O Si O Hf O O O Hf Hf Hf O O O Hf Hf O O O Hf Hf O O Hf O O O O Hf O O Hf Hf Hf O O O O O O Hf O Hf O O O O O Hf O Hf Hf O Hf O Hf O O O O O O Hf O Hf O O O O O Hf Hf O O O O O Ti Ti O O O Mo O O O O Ti O O Mo Ti O Ti O O O O O Ti O O", "tags": "10101111011001011011101010001011110111000010000100101010010000010110110022222221112212211212111112211222112221112121212121212121221122121211121111111111111111111111111111", "positions_angstrom": [[6.364, 4.463, 12.475], [9.276, 6.598, 9.028], [1.222, 10.476, 10.631], [2.996, 5.014, 5.31], [7.377, 2.52, 10.986], [6.296, 7.097, 11.71], [9.063, 7.857, 13.984], [10.404, 0.536, 12.989], [1.563, 6.036, 7.041], [8.734, 6.391, 10.528], [0.101, 0.885, 11.415], [9.256, 2.443, 7.595], [2.486, 1.594, 9.035], [6.826, 10.23, 10.987], [8.118, 1.306, 7.484], [9.214, 0.616, 10.645], [10.214, 8.874, 14.443], [5.619, 5.34, 8.582], [3.536, 0.553, 11.427], [2.715, 0.325, 10.058], [7.973, 2.368, 13.456], [3.418, 9.474, 7.564], [3.81, 3.331, 13.124], [8.483, 7.932, 8.509], [5.721, 2.74, 15.125], [4.455, 5.193, 6.013], [5.246, 6.572, 5.651], [1.819, 4.564, 6.378], [4.381, 0.323, 12.77], [4.248, 5.209, 7.671], [4.707, 2.31, 13.976], [1.004, 3.757, 10.47], [3.08, 5.678, 17.242], [0.394, 5.16, 11.029], [0.328, 7.123, 8.974], [1.926, 5.142, 13.393], [10.364, -0.002, 14.526], [2.556, 3.989, 10.929], [0.644, 3.569, 8.882], [4.739, 2.2, 7.728], [10.146, 8.079, 6.6], [4.772, 8.794, 6.989], [9.559, 5.699, 11.746], [6.522, 4.073, 8.062], [7.016, 1.912, 6.45], [3.622, 9.763, 9.167], [6.17, 6.789, 8.109], [4.958, 9.328, 12.913], [5.922, 2.996, 6.971], [5.887, 7.631, 6.736], [7.663, 1.026, 10.443], [8.675, 8.676, 7.084], [1.238, 0.373, 15.238], [8.685, 10.321, 7.132], [0.488, 2.455, 11.277], [0.257, 4.085, 6.275], [2.465, 3.141, 6.899], [9.683, 6.759, 12.97], [2.119, 8.528, 7.418], [7.323, 1.287, 8.899], [10.026, 3.853, 7.728], [3.101, 0.407, 6.832], [5.366, 3.873, 5.711], [5.604, 5.644, 11.668], [0.922, 7.451, 7.48], [7.601, 3.398, 12.308], [4.102, 5.764, 12.241], [9.201, 5.213, 8.129], [3.07, 4.528, 12.373], [5.436, 5.203, 10.134], [3.167, 1.871, 7.579], [7.318, 8.254, 6.246], [10.432, 2.058, 23.175], [9.077, 9.062, 24.635], [3.826, 5.558, 24.645], [9.076, 5.558, 24.637], [10.444, 5.557, 23.168], [7.775, 3.806, 24.274], [10.444, 9.06, 23.166], [10.032, 5.421, 21.056], [2.495, 2.138, 20.233], [3.192, 4.046, 15.455], [2.53, 7.308, 24.275], [7.781, 7.309, 24.266], [2.02, 7.81, 17.987], [9.018, 0.322, 22.685], [6.627, 2.06, 24.703], [0.794, 2.03, 19.164], [8.955, 7.207, 20.578], [3.768, 3.801, 22.694], [9.666, 3.236, 18.841], [2.522, 0.31, 24.282], [4.983, 0.321, 18.994], [4.965, 9.243, 21.018], [7.59, 5.665, 20.672], [3.097, 7.164, 15.202], [6.335, 1.923, 19.172], [1.374, 2.058, 24.704], [6.297, 3.806, 22.89], [7.672, 2.224, 15.375], [3.573, 3.9, 20.604], [5.192, 5.559, 23.172], [1.048, 3.806, 22.892], [6.636, 5.564, 24.695], [9.822, 9.129, 17.364], [10.252, 2.089, 21.022], [3.78, 7.311, 22.691], [6.296, 0.312, 22.89], [5.18, 2.06, 23.182], [0.802, 5.752, 16.035], [3.721, 0.391, 20.607], [4.972, 5.365, 20.914], [6.637, 9.057, 24.696], [5.544, 1.47, 12.811], [6.307, 7.31, 22.878], [4.941, 7.443, 18.51], [7.775, 0.311, 24.274], [1.628, 0.497, 17.903], [5.191, 9.06, 23.174], [0.753, 9.188, 19.028], [3.818, 2.061, 24.663], [6.099, 9.035, 19.429], [9.019, 3.8, 22.686], [8.786, 3.819, 20.635], [1.385, 5.562, 24.699], [10.151, 9.152, 20.939], [3.826, 9.062, 24.646], [4.981, 2.153, 20.944], [1.048, 0.313, 22.891], [3.767, 0.322, 22.696], [6.118, 5.616, 19.309], [7.627, 8.891, 20.812], [2.523, 3.806, 24.281], [9.068, 2.06, 24.654], [4.644, 3.806, 18.735], [1.059, 7.309, 22.882], [7.649, 1.972, 20.691], [9.032, 7.311, 22.681], [8.736, 0.19, 20.676], [1.176, 5.869, 18.383], [7.449, 0.064, 19.03], [1.384, 9.056, 24.698], [7.229, 3.866, 19.076], [2.159, 5.074, 19.903], [9.078, 0.573, 15.475], [8.636, -0.134, 17.392], [3.335, 3.621, 17.311], [7.2, 9.148, 16.954], [9.898, 0.458, 18.988], [3.725, 0.934, 14.199], [2.287, 5.601, 15.18], [5.635, 7.343, 15.882], [6.96, 5.512, 17.213], [1.623, 3.495, 17.869], [10.596, 7.302, 19.38], [8.571, 4.239, 17.584], [7.43, 1.819, 17.351], [3.658, 9.403, 16.653], [7.141, 7.297, 16.668], [6.521, 8.839, 12.125], [8.732, 3.764, 15.854], [3.643, 7.645, 17.131], [2.168, 9.83, 20.184], [7.871, 8.736, 13.317], [8.865, 4.378, 12.257], [9.645, 5.551, 17.92], [3.658, 1.9, 16.846], [2.674, 0.425, 16.411], [8.404, 7.138, 15.332], [7.419, 7.372, 18.761]]}, "run_times": ["melt and quench of 2 cells with the learned potential PET-MAD, 64 runs (170 atoms): 2,052 to 5,872 s each on 4 vCPUs (AMD EPYC, Intel Xeon).", "r²SCAN relaxation, 127 runs (170 atoms): 117 to 719 s each on 16 vCPUs (AMD EPYC, Intel Xeon).", "HSE06 single point, 4 runs (170 atoms): 478 to 1,026 s each on 16 vCPUs (AMD EPYC, Intel Xeon)."]}